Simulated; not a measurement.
{"formula": "C6H16Cl2N4O10", "space_group": "P2_1/c", "property": "Bader charges", "method": {"name": "r²SCAN+rVV10, with Bader's analysis of the density", "program": "our DFT code", "known_error": "In our tests on over 100 crystals, our DFT code's and VASP's mean charges of an element differed by 0.01 e in the median, and by about 0.3 e at most, in perchlorates, where our DFT code's match a calculation with all the electrons."}, "notes": ["Sites are numbered by element in the order of the structure's list, and are given only where an element's atoms differ by 0.05 e or more.", "A Bader charge is not an oxidation state: in a salt it's usually smaller, and in an alloy it also counts how the atoms share the space.", "Our own script averages the atoms' charges, and gives any maximum of the density on a bond between two like atoms of a non-metal or metalloid to those atoms.", "The remaining notes are on the crystal's structure and ground state.", "In a crystal of molecules, the gap in r²SCAN+rVV10 was typically 35 to 45% narrower than by G₀W₀ in our tests."], "values": {"mean_charges_e": {"C": 0.75, "H": 0.29, "O": -1.09, "N": -1.22, "Cl": 3.31}, "charges_of_unlike_sites_e": {"C1": 1.57, "C2": 0.38, "C3": 0.29, "H1": 0.49, "H2": 0.08, "H3": 0.09, "H4": 0.5, "H5": 0.49, "H6": 0.51, "H7": 0.08, "H8": 0.1, "O1": -1.05, "O2": -1.06, "O3": -1.25, "O4": -1.04, "O5": -1.06, "N1": -1.31, "N2": -1.12}, "mean_basin_volumes_Å3": {"C": 6.7, "H": 4.2, "O": 16.2, "N": 12.6, "Cl": 5.4}}, "structure": {"cell": {"a": 8.295, "b": 7.508, "c": 13.518, "beta": 127.6}, "sites": [["C", "4e", 0.0788, 0.0754, 0.0269], ["C", "4e", 0.1676, 0.1354, 0.629], ["C", "4e", 0.356, 0.1507, 0.764], ["H", "4e", 0.0798, 0.6914, 0.4229], ["H", "4e", 0.0722, 0.0264, 0.6188], ["H", "4e", 0.2194, 0.1066, 0.5735], ["H", "4e", 0.2236, 0.0754, 0.8504], ["H", "4e", 0.2192, 0.2061, 0.3284], ["H", "4e", 0.4338, 0.1943, 0.9407], ["H", "4e", 0.4507, 0.2378, 0.2766], ["H", "4e", 0.4463, 0.0294, 0.7938], ["O", "4e", 0.1186, 0.5339, 0.8007], ["O", "4e", 0.2136, 0.7305, 0.7069], ["O", "4e", 0.2188, 0.0741, 0.0187], ["O", "4e", 0.3106, 0.7075, 0.4079], ["O", "4e", 0.4624, 0.5506, 0.8786], ["N", "4e", 0.0461, 0.2035, 0.0813], ["N", "4e", 0.3033, 0.1796, 0.8504], ["Cl", "4e", 0.278, 0.651, 0.8226]], "relaxed_in": "r²SCAN+rVV10", "starting_structure": "a measured one from the Crystallography Open Database"}, "ground_state": {"method": "r²SCAN+rVV10", "program": "our DFT code", "energy_above_hull_meV_per_atom": 547, "magnetic_order": "none"}, "notes_on_the_results": {"notes": ["The remaining notes are on the crystal's structure and ground state.", "Its volume ends 6% smaller than in the measured structure from which it began. The calculation leaves out thermal and zero-point expansion."]}, "run_times": {"this_property": ["Our DFT code, r²SCAN+rVV10 single point with Bader charges (76 atoms, 75 k-points): 39 s on 16 vCPUs (Intel Xeon)."]}}